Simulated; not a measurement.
{"formula": "Fr2NaPuCl6", "space_group": "Fm-3m", "property": "Bader charges", "method": {"name": "r²SCAN+U (U = 1 eV on Pu), with Bader's analysis of the density", "program": "our DFT code", "known_error": "In our tests on over 100 crystals, our DFT code's and VASP's mean charges of an element differed by 0.01 e in the median, and by about 0.3 e at most, in perchlorates, where our DFT code's match a calculation with all the electrons."}, "notes": ["A Bader charge is not an oxidation state: in a salt it's usually smaller, and in an alloy it also counts how the atoms share the space.", "Our own script averages the atoms' charges, and gives any maximum of the density on a bond between two like atoms of a non-metal or metalloid to those atoms.", "The values leave out spin–orbit coupling.", "The remaining notes are on the crystal's structure and ground state.", "Nearly all the compounds of Fr from which the hull is built are copies of like elements' compounds, so a missing competing phase is likelier than usual.", "With spin–orbit coupling a gap in r²SCAN+U is usually too narrow, so it needn't be nearer the real one than the gap without.", "r²SCAN+U can choose the wrong magnetic order, or give one to a crystal that really has none."], "caution": "The crystal's structure or ground state is in some doubt; see the notes after the results.", "values": {"mean_charges_e": {"Fr": 0.9, "Na": 0.89, "Pu": 2.05, "Cl": -0.79}, "mean_basin_volumes_Å3": {"Fr": 44.4, "Na": 9.0, "Pu": 20.0, "Cl": 35.1}}, "structure": {"cell": {"a": 10.959}, "sites": [["Fr", "8c", 0.25, 0.25, 0.25], ["Na", "4a", 0, 0, 0], ["Pu", "4b", 0.5, 0.5, 0.5], ["Cl", "24e", 0.252, 0, 0]], "relaxed_in": "r²SCAN+U (U = 1 eV on Pu)", "starting_structure": "a guess, made by putting other elements into another crystal's structure, with its cell estimated from like compounds, by learned potentials and a fit to DFT's volumes"}, "ground_state": {"method": "r²SCAN+U", "program": "our DFT code", "energy_above_hull_meV_per_atom": 0, "magnetic_order": "ferromagnetic", "kind_of_order_is_decided_in_this_method": false}, "notes_on_the_results": {"notes": ["The remaining notes are on the crystal's structure and ground state.", "The ground state's moments on plutonium are the spins alone, without the orbital moments that spin–orbit coupling brings. The real moments on plutonium, and their order, may be quite different, or they may vanish.", "The magnetic order is undecided, since the lowest states are too close to rank with confidence. The spins lie 7.7 Å or more apart and hardly couple, so they would be paramagnetic at all but the lowest temperatures."]}, "run_times": {"this_property": ["Our DFT code, r²SCAN+U single point with Bader charges (10 atoms, 128 k-points, spin-polarised): 94 s on 4 vCPUs (Intel Xeon)."]}}